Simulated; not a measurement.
{"formula": "Bi4TeS5", "space_group": "C2/m", "property": "dielectric response", "method": {"name": "r²SCAN perturbation theory for the field, and r²SCAN+rVV10 finite displacements for the vibrations, at 0 K", "program": "dft", "known_error": "In our tests of r²SCAN on salts of Pb or Bi, without spin–orbit coupling, the electronic permittivity was typically 26% too low where it was over 10 (6 crystals)."}, "notes": ["The indices and the reflectance, at normal incidence, hold well below the gap and above the vibrations, and the polarisability is by Clausius and Mossotti's relation. A single permittivity is a mean over directions, and the single index and the reflectance follow from the mean electronic permittivity. The principal indices are listed lowest first, and the birefringence is their spread.", "Tensors have x along a and y in the plane of a and b, and a Born tensor is that of the atom at its site's listed position, with a row for each direction of the field. An element's sites are numbered in the structure's order.", "The listed frequencies are harmonic, at Γ and transverse, with each degenerate set given once. Stability away from Γ wasn't calculated.", "The remaining notes are on the crystal's structure and ground state.", "The ground state's two gaps alone don't show whether spin–orbit coupling has inverted the bands.", "Without spin–orbit coupling, the gap in r²SCAN+rVV10 of a compound of Pb, Bi or Po can be far wider than the real one, as it is in PbTe and Bi₂Te₃.", "With spin–orbit coupling a gap in r²SCAN+rVV10 is usually too narrow, unless the bands are inverted, so it needn't be nearer the real one than the gap without."], "caution": "Some of these results are doubtful; see the notes after them.", "structure": {"cell": {"a": 17.809, "b": 4.118, "c": 8.388, "beta": 105.87}, "sites": [["Bi", "4i", 0.186, 0, 0.1182], ["Bi", "4i", 0.4797, 0, 0.7108], ["Te", "2a", 0, 0, 0], ["S", "2c", 0, 0, 0.5], ["S", "4i", 0.338, 0, 0.1209], ["S", "4i", 0.3309, 0, 0.6523]], "relaxed_in": "r²SCAN+rVV10", "starting_structure": "a calculated one from the Alexandria database"}, "values": {"static_permittivity": null, "electronic_permittivity": 17.4, "ionic_permittivity": null, "refractive_index": 4.17, "principal_refractive_indices": [3.458, 4.466, 4.513], "birefringence": 1.054, "reflectance_below_the_gap": 0.376, "electronic_polarisability_Å3_per_formula_unit": 59.7, "static_permittivity_tensor": null, "electronic_permittivity_tensor": [[15.5, 0, -4.0], [0, 20.4, 0], [-4.0, 0, 16.4]], "born_charges_e": [{"site": "Bi1", "mean": 4.97, "tensor": [[7.08, 0, -2.22], [0, 5.85, 0], [-0.75, 0, 1.99]]}, {"site": "Bi2", "mean": 7.06, "tensor": [[5.77, 0, -0.95], [0, 7.98, 0], [-2.4, 0, 7.42]]}, {"site": "Te", "mean": -5.36, "tensor": [[-4.12, 0, 0.46], [0, -5.34, 0], [0.12, 0, -6.63]]}, {"site": "S1", "mean": -6.36, "tensor": [[-2.06, 0, 2.5], [0, -9.93, 0], [4.02, 0, -7.07]]}, {"site": "S2", "mean": -3.6, "tensor": [[-5.9, 0, 0.97], [0, -3.45, 0], [0.39, 0, -1.44]]}, {"site": "S3", "mean": -2.57, "tensor": [[-3.85, 0, 0.72], [0, -2.74, 0], [0.7, 0, -1.12]]}], "infrared_active_frequencies_cm-1": [11, 30, 33, 54, 58, 77, 101, 105, 152, 170, 188, 202, 221, 224, 272], "permittivity_that_each_adds": null, "other_optical_frequencies_cm-1": [40, 41, 53, 68, 93, 93, 126, 165, 197, 207, 246, 284], "highest_polar_longitudinal_frequency_cm-1": 283}, "ground_state": {"method": "r²SCAN+rVV10", "program": "dft", "energy_above_hull_meV_per_atom": 134, "magnetic_order": "none"}, "notes_on_the_results": {"notes": ["The least direct gap is only 0.86 eV in r²SCAN+rVV10, whose gaps are usually too narrow, and spin–orbit coupling is left out, so the electronic permittivity and the figures that follow from it may be far off.", "The static permittivity is too unsure to count as a result. A polar vibration, at 11 cm⁻¹, is too near zero to tell whether the crystal would distort, since for such a vibration a real frequency under 20 cm⁻¹ can't be told from an imaginary one. As calculated, the static permittivity would be 202 along b, and from 79.1 to 1754 in the plane of a and c, with a mean of 678. The polar vibrations' mean frequency, weighted by what each adds and taken over inverse squares, is only roughly 12 cm⁻¹.", "The lowest optical vibration's kinetic energy is 49% S and 42% Bi, and the highest one's 91% S.", "Spin–orbit coupling more than halves the gap in r²SCAN+rVV10, so these values, which leave it out, may be far off.", "The structure's symmetry forbids piezoelectricity."]}, "run_times": {"this_property": ["r²SCAN+rVV10 finite-difference Γ-point phonons with their ground state, 2 runs (10 atoms): 94 s (96 k-points) and 10 min (288 k-points) on 16 vCPUs.", "r²SCAN DFPT permittivity and Born charges with their ground state (10 atoms, 96 k-points, 768-point k-mesh for the density and further k-points of its own for the field's response): 5.5 min on 16 vCPUs (AMD EPYC).", "Together these used 4.7 vCPU-hours."]}}